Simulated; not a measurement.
{"formula": "CsTl2VBr8", "space_group": "P2/m", "property": "effective masses", "method": {"name": "r²SCAN+rVV10 without spin–orbit coupling or phonons, as the bare bands' conductivity masses, averaged over each edge's carriers at 300 K", "program": "The DFT code and BoltzTraP2 26.3.1", "known_error": "Our tests don't cover masses that fail their checks, or that are from a gap under 0.1 eV."}, "notes": ["Carrier masses, by BoltzTraP2 on the DFT code's bands in r²SCAN+rVV10 without spin–orbit coupling, whose gap is 0.07 eV. They are averaged over the carriers in all of a band edge's valleys at 300 K, with one relaxation time. The figures in these notes are only a guide, and aren't given as values.", "The remaining notes are on the crystal's structure and ground state.", "Without a U, the gap in r²SCAN+rVV10 of a compound with moments on an open d shell can be several times too narrow.", "r²SCAN+rVV10 can choose the wrong magnetic order, or give one to a crystal that really has none."], "caution": "Some of these results are doubtful; see the notes after them.", "structure": {"cell": {"a": 6.328, "b": 9.536, "c": 7.103, "beta": 113.93}, "sites": [["Cs", "1a", 0, 0, 0], ["Tl", "2k", 0, 0.25, 0.5], ["V", "1b", 0, 0.5, 0], ["Br", "2m", 0.3106, 0, 0.6729], ["Br", "2n", 0.2341, 0.5, 0.7872], ["Br", "4o", 0.2595, 0.3173, 0.229]], "relaxed_in": "r²SCAN+rVV10", "starting_structure": "a calculated one from the Alexandria database"}, "values": {"electron_mass_mₑ": null, "hole_mass_mₑ": null}, "ground_state": {"method": "r²SCAN+rVV10", "program": "dft", "energy_above_hull_meV_per_atom": 91, "magnetic_order": "antiferromagnetic", "kind_of_order_is_decided_in_this_method": false}, "notes_on_the_results": {"notes": ["Electrons: 0.84 mₑ along c, 1.29 along b and 3.07 normal to the bc plane, with a harmonic mean of 1.31. Their density-of-states mass, with all bands and valleys, is 2.30 mₑ. At the edge's own wavevector, the next band of its spin lies 0.12 eV higher. Among the states within 0.1 eV of the edge, that vertical distance falls to about 0.02 eV.", "Holes: 0.64 mₑ at 4° from c, 1.16 along b and 3.58 at 4° from the normal to the bc plane, with a harmonic mean of 1.11. Their density-of-states mass, with all bands and valleys, is 2.12 mₑ. At the edge's own wavevector, the next band of its spin lies 0.46 eV lower. Among the states within 0.1 eV of the edge, that vertical distance falls to about 0.29 eV.", "The magnetic cell is twice as large as the crystal's primitive cell. That folds the bands, so the next band can be the same one, brought from another wavevector.", "With a gap under 0.1 eV the masses are unsure, since a slight error in the levels could close it, or change a light mass greatly."]}, "run_times": {"this_property": ["r²SCAN+rVV10 single point with band energies, 7 runs (24 atoms, 112 k-points, spin-polarised): from 75 s (bands at 1 k-point) to 5.9 min (bands at 217 k-points) on 16 vCPUs (Intel Xeon), summing to 23 min.", "BoltzTraP2, band interpolation and Boltzmann transport (24 atoms, 10 bands, 577 irreducible k-points): 17 s on 4 vCPUs (AMD EPYC).", "Together these used 6.1 vCPU-hours."]}}